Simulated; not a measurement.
{"formula": "RbMgPdCl6", "space_group": "C2", "property": "magnetic ground state among collinear orders", "method": {"name": "r²SCAN+rVV10", "program": "dft", "known_error": "On insulators without a U in our tests, it told rightly whether a magnet has a net moment or is an antiferromagnet in 124 of 135, missed measured ordered moments by 0.4 μB on average, and gave an order to 9 of 22 that really have none. Its competing phases and elements may have used any of our builds. Put on one zero, their energies agreed within 0.13 meV per atom in nine of ten, but about one magnetic run in fifty ended in another state."}, "notes": ["The moments are spins alone, and a site's is that within a sphere whose radius is about 0.4 of its atom's shortest bond.", "A label such as Cl3 counts that element's sites, in the structure's order.", "Without a U, the gap in r²SCAN+rVV10 of a compound with moments on an open d shell can be several times too narrow."], "caution": "Some of these results are doubtful; see the notes after them.", "values": {"magnetic_order": "ferromagnetic", "kind_of_order_is_decided_in_this_method": false, "net_moment_μB_per_formula_unit": 1.0, "magnetisation_T": 0.046, "site_moments_μB": {"Pd": 0.54, "Cl3": 0.14}, "list_of_orders": [{"order": "spins opposed in none of the Pd–Pd pairs at 6.24 Å and all at 7.34 Å", "energy_meV_per_magnetic_atom": -0.1}, {"order": "parallel spins", "energy_meV_per_magnetic_atom": 0}, {"order": "spins opposed in half of the Pd–Pd pairs at 6.24 Å and none at 7.34 Å", "energy_meV_per_magnetic_atom": 0.1}, {"order": "spins opposed in all of the Pd–Pd pairs at 6.24 Å and all at 7.34 Å", "energy_meV_per_magnetic_atom": 0.2}]}, "structure": {"cell": {"a": 6.457, "b": 10.68, "c": 7.342, "beta": 92.25}, "sites": [["Rb", "2a", 0, 0, 0], ["Mg", "2b", 0, 0.6678, 0.5], ["Pd", "2b", 0, 0.3259, 0.5], ["Cl", "4c", 0.1386, 0.4854, 0.6846], ["Cl", "4c", 0.1756, 0.175, 0.6803], ["Cl", "4c", 0.1869, 0.8091, 0.7073]], "relaxed_in": "r²SCAN+rVV10", "starting_structure": "a calculated one from the Alexandria database"}, "ground_state": {"method": "r²SCAN+rVV10", "program": "dft", "energy_above_hull_meV_per_atom": 73}, "notes_on_the_results": {"notes": ["By their coarse meshes of k-points, the list's energies can be several meV off.", "The lowest orders that were compared lie within 1 meV per magnetic atom of each other, so in this method the crystal would order only below about 10 K, if at all, unless other pairs of spins couple more strongly.", "The magnetic order is undecided, since the lowest states are too close to rank with confidence. One of them has opposed spins and no net moment, and the values are for another.", "No state is clearly lower than this one, of those found from seven collinear starts. The list's distances and energies, per Pd, are from rougher runs with fewer k-points, on the structure relaxed from parallel spins. With the full k-points, and relaxed only where that promised a gain, the best other state lies 0.1 meV per Pd lower. That is so slight that parallel spins are shown by convention. In the rougher runs, an opposed order at +0.2 meV per Pd has a gap in r²SCAN+rVV10 that is 0.07 eV wider than parallel spins'. The list leaves out further states, from +0.2 up."]}}